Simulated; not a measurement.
{"formula": "HfS2", "space_group": "Fd-3m", "property": "point defect", "of": {"defect": "P on S's site"}, "method": {"name": "HSE06 supercell at one k-point, with the atoms held where r²SCAN left them after a search in PBEsol, and corrected for its size", "program": "VASP 6.6.1, with our DFT code for the band gap and the permittivities, and pydefect 0.10.1 for the correction"}, "notes": ["Only the nearest neighbours are listed, so longer bonds may be left out."], "structure": {"origin_choice": 2, "cell": {"a": 10.359}, "sites": [["Hf", "16c", 0, 0, 0], ["S", "32e", 0.246, 0.246, 0.246]], "relaxed_in": "r²SCAN", "starting_structure": "a calculated one from the Alexandria database"}, "values": {"host_band_gap_eV": 1.43, "stable_charges": [3, -1], "transition_levels": [{"charges": "+3/-1", "above_valence_band_eV": 0.85, "below_conduction_band_eV": 0.58}]}, "ground_state": {"method": "r²SCAN", "program": "our DFT code", "energy_above_hull_meV_per_atom": 9, "magnetic_order": "none"}, "notes_on_the_results": {"notes": ["Charges from +3 to −1 were calculated, in a supercell of 48 atoms whose images lie 10.4 Å apart. There, at one mean-value k-point, away from Γ, VASP relaxed 17 defect structures with PBEsol, and then, with r²SCAN, the best at each charge that the defect held. A relaxation stops, often at its first step in the second functional, once it is predicted to gain under 4 meV more in the first or 8 meV in the second, and that gain is counted. One that runs out of steps may have up to 50 meV left. The size correction (after Kumagai and Oba) uses a static permittivity of 34.", "VASP then ran HSE06 on five of the defect's structures and on the perfect cell, with the atoms held. Those are the states that were stable in r²SCAN or might become so, and the hybrid hasn't tested any other charge. The valence-band top is the perfect cell's highest level, moved by r²SCAN's step from its k-point to the true top, and the gap of 1.4 eV is HSE06's by our DFT code. These values leave out spin–orbit coupling, which narrows the ground state's gap by 0.05 eV.", "As the Fermi level rises through the gap, the defect's charge goes from +3 to −1. (+3/−1) lies 0.85 eV above the valence-band top and 0.58 eV below the conduction-band bottom. It takes more than one electron at once (negative U), and there the charge +2 lies 0.42 eV higher, +1 lies 0.11 eV higher and 0 lies 0.13 eV higher.", "Counting from the valence-band top, the study from r²SCAN's energies, in the same gap, has (+3/−1) at 0.75 eV.", "At a charge of −1, it has 3 Hf at 2.52 Å, where S had 3 Hf at 2.55 Å. At a charge of +3, it has 2 S at 2.12 to 2.19 Å and 2 Hf at 2.49 to 2.69 Å, where S had 3 Hf at 2.55 Å (of which 1 Hf is now 3.98 Å away), and lies 1.7 Å off the site, and one Hf atom has moved 1.1 Å away from the defect's site.", "The remaining notes are on the crystal's structure and ground state.", "The crystal lies 9 meV per atom above another structure of this formula, one from the Materials Project in space group P-3m1.", "At its size, the gap in r²SCAN is typically 20 to 40% too narrow, by our tests, and can be under half the real one."], "on_the_method": {"known_error": "Only two deep acceptors' levels were checked, which were 0.06 and 0.13 eV deeper than measured."}}, "run_times": {"this_property": ["Our DFT code, HSE06 single point (12 atoms, 4×4×4 k-mesh): 33 s on 16 vCPUs (AMD EPYC).", "Our DFT code, r²SCAN single point with band energies (12 atoms, 4×4×4 k-mesh, bands at 4 k-points): 11 s on 4 vCPUs (AMD EPYC).", "Our DFT code, r²SCAN DFPT Γ-point phonons, permittivity and Born charges with their ground state (12 atoms, 5×5×5 k-mesh, further k-points of its own for the field's response): 56 s on 16 vCPUs (AMD EPYC).", "pydefect, finite-size charge corrections, 23 runs: 2 to 3 s each on 4 vCPUs, summing to 58 s.", "Its runs, timed or not, include those on the perfect crystal, and the semilocal search for the defect's structures."]}}